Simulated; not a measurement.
{"formula": "NdRuSi2", "space_group": "P2_1/m", "property": "phonon-limited electrical resistivity", "method": {"name": "Harmonic phonons and their coupling to the electrons by linear response in r²SCAN, without spin–orbit coupling, and then the Boltzmann equation, whose result our own script scales to the converged plasma energy", "program": "our DFT code", "known_error": "In our tests it gave 0.35 to 1.6 times the measured resistivities of 37 compounds, and typically 0.85 times, but no crystal in those tests has 4f moments."}, "notes": ["The mesh of phonons stands for a supercell 12 Å wide. The electrons' smearing of 0.4 eV, with which the phonons were calculated, can hide a weak charge-density wave. For the sums over the Fermi surface, the phonons and their coupling were interpolated onto a much denser mesh.", "The resistivity that is given without an axis is the inverse of the conductivity's mean over directions, the mean free path is a mean too, and the plasma energy a root mean square.", "The 4f moments of Nd, which would scatter the carriers too, are left out.", "In our tests on 20 superconductors, λ in r²SCAN was typically 1.5 times the value inferred from experiment.", "The remaining notes are on the crystal's structure and ground state.", "Nd is calculated as trivalent, with its 4f electrons held in the core, so their moment and levels are left out. Its PAW file is pslibrary's, regenerated with an added f projector that was set by agreement with VASP."], "caution": "Some of these results are doubtful; see the notes after them.", "structure": {"cell": {"a": 4.474, "b": 4.083, "c": 8.28, "beta": 102.24}, "sites": [["Nd", "2e", 0.0895, 0.25, 0.2016], ["Ru", "2e", 0.3812, 0.25, 0.6121], ["Si", "2e", 0.4628, 0.25, 0.9076], ["Si", "2e", 0.8317, 0.25, 0.5069]], "relaxed_in": "r²SCAN", "starting_structure": "a measured one from the Crystallography Open Database"}, "values": {"resistivity_300K_microohm_cm": 35, "principal_resistivity_300K_microohm_cm": [29, 30, 53], "directions_of_principal_resistivity": ["along b", "at 16° to a", "at 4° to c"], "resistivity_rise_300K_percent_per_K": 0.38, "resistivity_77K_microohm_cm": 4.9, "resistivity_of_8nm_wire_along_best_of_three_axes_300K_microohm_cm": 51, "current_weighted_mean_free_path_300K_nm": 6.8, "drude_lifetime_300K_fs": 10, "electronic_thermal_conductivity_by_wiedemann_franz_300K_W_per_m_K": 21, "plasma_energy_eV": 3.7, "principal_plasma_energy_eV": [3.0, 3.9, 4.2], "directions_of_principal_plasma_energy": ["at 8° to c", "at 20° to a", "along b"], "root_mean_square_fermi_speed_1e6_m_per_s": 0.48, "states_of_both_spins_at_fermi_level_per_eV_per_atom": 0.42, "electron_phonon_coupling_lambda": 0.48, "transport_electron_phonon_coupling": 0.46, "phonon_energy_below_which_half_of_the_transport_coupling_lies_meV": 17, "phonon_energy_below_which_half_of_the_resistivity_at_77K_lies_meV": 13}, "ground_state": {"method": "r²SCAN", "program": "our DFT code", "energy_above_hull_meV_per_atom": 0, "magnetic_order_without_4f_moments": "none"}, "notes_on_the_results": {"notes": ["The density of states is averaged over much less than 0.1 eV, and a mean over that range differs from it.", "In μΩ cm, the resistivity is 1207 times the transport coupling, λ_tr, over the square of the plasma energy in eV, times 0.93 for how fully 300 K excites the phonons, and times 0.92 for the rest: the current favours the states that scatter least, and the bands change within kT of the Fermi level. The rise with temperature and the value at 77 K are by Ziman's formula, which at 77 K lay 10 to 80% above the full Boltzmann equation in our tests.", "The wire is a square one along b, the best of three directions at right angles, whose walls scatter every electron diffusely. Wires in other directions may differ: in our two tests on cubic metals, they gave up to 7% more in NiAl, and about twice as much in ReO₃.", "The mean free path isn't scaled to the converged plasma energy, and its convergence with the mesh for the Fermi surface wasn't checked. With an eighth of the points on the mesh for the Fermi surface, the resistivity comes out within 1%, and the wire's differs by 1%. The full mesh's density of states is within 3% of the converged one. The phonons' own mesh wasn't refined. At q = (0, 0, 0.5), q = (0, 0.5, 0.5), q = (0.5, 0, 0), q = (0.5, 0, −0.5), q = (0.5, 0.5, 0) and q = (0.5, 0.5, −0.5) in the reciprocal axes of the cell that is given, where a distortion would double the primitive cell, the phonons are merely interpolated, so an instability there could be missed.", "The remaining notes are on the crystal's structure and ground state.", "Learned potentials relaxed some other structures of this formula and put them higher, and DFT didn't calculate them, so one may still be lower."]}, "run_times": {"this_property": ["Our DFT code, r²SCAN single point (8 atoms, 60 k-points): 9 s on 4 vCPUs (Intel Xeon).", "Our DFT code, r²SCAN single point (8 atoms, 600 k-points): 6 s on 16 vCPUs (AMD EPYC).", "Our DFT code, r²SCAN relaxation (8 atoms, 270 k-points, 3 steps): 8 s on 16 vCPUs (Intel Xeon).", "Our DFT code, r²SCAN DFPT electron–phonon coupling with its ground state, Boltzmann resistivity and Eliashberg equations (8 atoms, 324 k-points, 12-point q-mesh, 6,144-point fine k- and q-mesh): 28 min on 60 vCPUs (Intel Xeon).", "Together these used 28 vCPU-hours."]}}